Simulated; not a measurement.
{"material": "amorphous Ti₀.₈Sc₀.₂O₁.₆₃N₀.₁₈ on Si₃Ge", "family": "amorphous insulators on silicon, germanium and other cubic channels", "design": {"channel": "Si3Ge", "host": "Ti", "guest": "Sc", "share": 0.2, "nitrogen": 0.1}, "what": "one periodic stack of amorphous Ti₀.₈Sc₀.₂O₁.₆₃N₀.₁₈ and Si₃Ge(001), with two interfaces", "formula": "Sc9Ti35Ge24N9O86Si64", "method": "A stack is periodic, with two abrupt interfaces on Si₃Ge(001), and has no native oxide, interlayer, hydrogen or fixed charge. The insulator has just enough extra anions to take the electrons of the faces' cut bonds. The channel is an unstrained, ordered cell of eight atoms, and not a random alloy. The insulator was melted and quenched between the faces by the learned potential PET-MAD, with every mass set to 25 u, under restraints that keep the channel whole, its back bonds free of anions, the anions apart and the film unpolarised. Then r²SCAN relaxed it for up to about eight steps at one k-point, with the channel's inner planes held, and lined up the two sides by the potentials at their atoms. The insulator's edges are medians over 6 cells of the glass alone, which PET-MAD quenched and r²SCAN relaxed. They are from PBE0 with 1/ε∞ of exact exchange, in one snapshot of PET-MAD's zero-point and 300 K vibrations. The channel's edges are HSE06's at r²SCAN's lattice, with the valence edge raised as spin–orbit coupling raises r²SCAN's. The code is our DFT code, but for the channel's lattice and spin–orbit shift and the glass's ε∞, which are VASP's.", "check_against_measurements": {"summary": "This method failed its check, against internal photoemission from one group on 12 channels and photoemission from seven groups on silicon. Between channels, a change in the insulator's conduction edge over the channel's valence edge was 0.68 eV off (root mean square), where 0.5 was allowed and predicting no change gives 0.70. A change of insulator was 0.69 eV off for electrons, against 0.64, and 0.87 for holes, against 0.92. Without silica, both were about twice as far off as predicting no change. Against internal photoemission, the conduction edges of insulators other than silica lay 0.5 eV too low on silicon, on average, and 0.5 eV too high on germanium. Barriers for holes were 0.7 eV too high on average, and Al₂O₃'s and HfO₂'s on silicon 0.9 to 2.3 eV too high. Nine of the alloy channels weren't compared, SiGe among them. The channel's gap, which the barrier for electrons subtracts, is unchecked, as are the density, the permittivity and the bonds.", "properties": {}}, "caveats": ["The potential feels no long-range field, and it sets where the ions near the interface end up, and so the interface's dipole. Melting eight pairs again in r²SCAN moved their mean barriers by up to 0.7 eV, and the standard errors leave that out.", "A stack has a gap if r²SCAN gives it over 0.3 eV at its one k-point. The others are averaged in, and the mean is unsound if they are the majority.", "By our own rule, a cell is partly crystallised if its cations' strongest Bragg peak is over half a perfect crystal's. Glassy ones have 0.15 to 0.4 of it, and some lie between.", "The hybrid's gaps of these glasses can miss those of real films by about 2 eV either way. Silica's is 9.9 eV against a measured 8.9 (Afanas'ev and Stesmans, 2000)."], "against_photoemission": "This very pair wasn't compared. In the check's TiO₂ on Si, the barrier for holes is 1.13 eV above one group's measured value. Nitrogen moves the valence edge, and this design may miss by another amount.", "this_stack": {"electron_barrier_ev": null, "hole_barrier_ev": null, "r2scan_gap_at_one_k_point_ev": 0.066}, "mean_of_all_stacks": {"electron_barrier_ev": null, "hole_barrier_ev": null, "percent_with_a_gap": 30.0}, "partly_crystallised": false, "strongest_bragg_peak_of_the_cations": 0.21, "mean_atom_of_the_channel_faces": {"bonds_to_insulator_anions": 2.062, "bonds_to_insulator_cations": 0.188, "bonds_along_the_face": 0.0, "share_with_under_four_bonds": 0.0}, "largest_force_left_ev_angstrom": 0.094, "quench_ps": 14.1, "structure_from_learned_potential": {"lattice_angstrom": [[10.99, 0.0, 0.0], [0.0, 10.99, 0.0], [0.0, 0.0, 31.334]], "sites_fractional": [["Si", 0.9728, 0.9844, 0.4431], ["Si", 0.2729, 0.2854, 0.4469], ["Si", 0.9886, 0.5067, 0.4292], ["Si", 0.1968, 0.7006, 0.444], ["Si", 0.5003, 0.9999, 0.4392], ["Si", 0.7828, 0.2963, 0.4357], ["Si", 0.4935, 0.4745, 0.441], ["Si", 0.7827, 0.7665, 0.4588], ["Ge", 0.1267, 0.3708, 0.3959], ["Si", 0.3719, 0.134, 0.4004], ["Ge", 0.1175, 0.8684, 0.4002], ["Si", 0.3711, 0.6214, 0.4017], ["Ge", 0.6238, 0.3742, 0.3911], ["Si", 0.8736, 0.1284, 0.398], ["Ge", 0.6318, 0.863, 0.3989], ["Si", 0.867, 0.6443, 0.3926], ["Si", 0.0003, 0.2456, 0.352], ["Ge", 0.2491, 1.0, 0.3549], ["Si", 0.9995, 0.7539, 0.3499], ["Ge", 0.2529, 0.501, 0.3518], ["Si", 0.4965, 0.2448, 0.3509], ["Ge", 0.7473, 0.0006, 0.3526], ["Si", 0.4957, 0.7465, 0.3542], ["Ge", 0.751, 0.5071, 0.3496], ["Si", 0.1236, 0.1264, 0.3069], ["Si", 0.3764, 0.3736, 0.3069], ["Si", 0.1236, 0.6264, 0.3069], ["Si", 0.3764, 0.8736, 0.3069], ["Si", 0.6236, 0.1264, 0.3069], ["Si", 0.8764, 0.3736, 0.3069], ["Si", 0.6236, 0.6264, 0.3069], ["Si", 0.8764, 0.8736, 0.3069], ["Si", 0.9986, 0.0014, 0.264], ["Si", 0.2514, 0.2486, 0.264], ["Si", 0.9986, 0.5014, 0.264], ["Si", 0.2514, 0.7486, 0.264], ["Si", 0.4986, 0.0014, 0.264], ["Si", 0.7514, 0.2486, 0.264], ["Si", 0.4986, 0.5014, 0.264], ["Si", 0.7514, 0.7486, 0.264], ["Ge", 0.1236, 0.3736, 0.2202], ["Si", 0.3764, 0.1264, 0.2202], ["Ge", 0.1236, 0.8736, 0.2202], ["Si", 0.3764, 0.6264, 0.2202], ["Ge", 0.6236, 0.3736, 0.2202], ["Si", 0.8764, 0.1264, 0.2202], ["Ge", 0.6236, 0.8736, 0.2202], ["Si", 0.8764, 0.6264, 0.2202], ["Si", 0.9986, 0.2486, 0.1754], ["Ge", 0.2514, 0.0014, 0.1754], ["Si", 0.9986, 0.7486, 0.1754], ["Ge", 0.2514, 0.5014, 0.1754], ["Si", 0.4986, 0.2486, 0.1754], ["Ge", 0.7514, 0.0014, 0.1754], ["Si", 0.4986, 0.7486, 0.1754], ["Ge", 0.7514, 0.5014, 0.1754], ["Si", 0.1236, 0.1264, 0.1315], ["Si", 0.3764, 0.3736, 0.1315], ["Si", 0.1236, 0.6264, 0.1315], ["Si", 0.3764, 0.8736, 0.1315], ["Si", 0.6236, 0.1264, 0.1315], ["Si", 0.8764, 0.3736, 0.1315], ["Si", 0.6236, 0.6264, 0.1315], ["Si", 0.8764, 0.8736, 0.1315], ["Si", 0.9985, 0.0018, 0.0908], ["Si", 0.2507, 0.2494, 0.0889], ["Si", 0.0033, 0.4968, 0.0879], ["Si", 0.2533, 0.7459, 0.089], ["Si", 0.4999, 0.0001, 0.0868], ["Si", 0.7532, 0.2456, 0.0879], ["Si", 0.5013, 0.4997, 0.0875], ["Si", 0.7429, 0.7546, 0.0891], ["Ge", 0.1245, 0.3648, 0.042], ["Si", 0.3742, 0.1271, 0.0448], ["Ge", 0.1189, 0.8695, 0.0499], ["Si", 0.382, 0.632, 0.0439], ["Ge", 0.621, 0.3608, 0.0435], ["Si", 0.8848, 0.1256, 0.0452], ["Ge", 0.6134, 0.8685, 0.0398], ["Si", 0.8747, 0.63, 0.0505], ["Si", 0.0281, 0.2125, 0.9972], ["Ge", 0.2294, 0.0065, 0.0046], ["Si", 0.9733, 0.7696, 0.0071], ["Ge", 0.2717, 0.4894, 0.0009], ["Si", 0.4691, 0.2664, 0.9984], ["Ge", 0.7721, 0.9828, 0.0019], ["Si", 0.5131, 0.7223, 0.9914], ["Ge", 0.7384, 0.5166, 0.0072], ["O", 0.316, 0.8488, 0.7031], ["Ti", 0.8035, 0.5142, 0.7599], ["O", 0.6315, 0.4817, 0.8834], ["O", 0.1481, 0.1933, 0.675], ["O", 0.0064, 0.9222, 0.8214], ["O", 0.2369, 0.6636, 0.646], ["Ti", 0.518, 0.5603, 0.7501], ["Sc", 0.6284, 0.3924, 0.6648], ["O", 0.6154, 0.0227, 0.5564], ["Ti", 0.3034, 0.8729, 0.524], ["N", 0.2207, 0.9878, 0.8739], ["O", 0.439, 0.402, 0.733], ["O", 0.6606, 0.5867, 0.7739], ["O", 0.7133, 0.2877, 0.6187], ["O", 0.2277, 0.3136, 0.7462], ["O", 0.247, 0.7244, 0.8783], ["O", 0.7135, 0.7271, 0.8963], ["O", 0.3226, 0.4485, 0.5737], ["O", 0.4679, 0.7703, 0.8509], ["O", 0.9951, 0.5925, 0.6898], ["O", 0.0308, 0.2749, 0.5616], ["O", 0.9444, 0.4374, 0.6233], ["O", 0.7296, 0.0484, 0.9517], ["Sc", 0.3406, 0.6678, 0.818], ["O", 0.0197, 0.0688, 0.4833], ["O", 0.2653, 0.2085, 0.602], ["Ti", 0.1107, 0.9949, 0.921], ["O", 0.0882, 0.1603, 0.8083], ["Ti", 0.6044, 0.8348, 0.8722], ["Ti", 0.7572, 0.4892, 0.4937], ["O", 0.4307, 0.9085, 0.4753], ["O", 0.6372, 0.1309, 0.7794], ["O", 0.058, 0.0377, 0.5716], ["O", 0.659, 0.2192, 0.8792], ["O", 0.4568, 0.8524, 0.5552], ["O", 0.2281, 0.4961, 0.8175], ["O", 0.701, 0.5313, 0.6279], ["Ti", 0.1129, 0.1357, 0.5241], ["O", 0.7421, 0.3751, 0.7921], ["O", 0.3788, 0.3745, 0.9834], ["Ti", 0.7091, 0.3621, 0.8541], ["Sc", 0.2247, 0.1713, 0.849], ["N", 0.6185, 0.6124, 0.9878], ["Ti", 0.0917, 0.9039, 0.5984], ["O", 0.7936, 0.1823, 0.5485], ["O", 0.092, 0.5959, 0.4545], ["O", 0.2436, 0.022, 0.5218], ["Ti", 0.3348, 0.3272, 0.6933], ["O", 0.5896, 0.0613, 0.4779], ["Ti", 0.6514, 0.9727, 0.7768], ["O", 0.7878, 0.4613, 0.7038], ["O", 0.8164, 0.6424, 0.4866], ["Ti", 0.3332, 0.3898, 0.7908], ["O", 0.6664, 0.7997, 0.5996], ["Ti", 0.5666, 0.9099, 0.5148], ["N", 0.8751, 0.4164, 0.4537], ["Ti", 0.8656, 0.3078, 0.5764], ["N", 0.1179, 0.1016, 0.9755], ["Ti", 0.9678, 0.0384, 0.7847], ["O", 0.2344, 0.7584, 0.4898], ["Ti", 0.1912, 0.8643, 0.7422], ["O", 0.515, 0.1918, 0.9567], ["O", 0.8268, 0.977, 0.7574], ["O", 0.9616, 0.2995, 0.9636], ["Ti", 0.0279, 0.6555, 0.7667], ["O", 0.9678, 0.492, 0.7803], ["O", 0.6789, 0.911, 0.8295], ["O", 0.5905, 0.5126, 0.4784], ["O", 0.9565, 0.1909, 0.7377], ["N", 0.2201, 0.4325, 0.6636], ["Sc", 0.9248, 0.4311, 0.9258], ["O", 0.782, 0.5071, 0.951], ["Ti", 0.3472, 0.5248, 0.6243], ["Ti", 0.57, 0.9401, 0.6072], ["O", 0.4467, 0.5136, 0.8035], ["N", 0.4905, 0.7379, 0.9376], ["O", 0.8587, 0.6815, 0.7559], ["Ti", 0.1576, 0.578, 0.6868], ["O", 0.0377, 0.5546, 0.8983], ["O", 0.0596, 0.6783, 0.8215], ["Ti", 0.8609, 0.5454, 0.6572], ["O", 0.4118, 0.0002, 0.6216], ["O", 0.7065, 0.2308, 0.6972], ["Ti", 0.6101, 0.11, 0.919], ["O", 0.4539, 0.6511, 0.6154], ["Ti", 0.6451, 0.1774, 0.5226], ["O", 0.2404, 0.8263, 0.7967], ["Ti", 0.1347, 0.8475, 0.8483], ["O", 0.2087, 0.2442, 0.4913], ["Ti", 0.2859, 0.0914, 0.6451], ["O", 0.8821, 0.9317, 0.6772], ["O", 0.5258, 0.9732, 0.8991], ["O", 0.2263, 0.8252, 0.5762], ["Ti", 0.1168, 0.1876, 0.7324], ["O", 0.5566, 0.5793, 0.6908], ["O", 0.3588, 0.2642, 0.8241], ["Sc", 0.0861, 0.3017, 0.6248], ["O", 0.8845, 0.8715, 0.9857], ["Sc", 0.7746, 0.2198, 0.7586], ["O", 0.0623, 0.837, 0.9054], ["O", 0.0455, 0.6894, 0.9726], ["O", 0.1117, 0.3118, 0.8667], ["Sc", 0.058, 0.481, 0.8391], ["N", 0.7841, 0.7207, 0.6677], ["O", 0.3852, 0.3806, 0.4582], ["O", 0.5204, 0.8309, 0.6614], ["Ti", 0.8338, 0.8262, 0.7202], ["O", 0.1841, 0.9522, 0.6457], ["N", 0.4465, 0.377, 0.6392], ["Ti", 0.6149, 0.6715, 0.6431], ["O", 0.9261, 0.2027, 0.633], ["O", 0.5206, 0.256, 0.5493], ["O", 0.2391, 0.5627, 0.9513], ["Sc", 0.3668, 0.856, 0.9068], ["Ti", 0.1349, 0.6638, 0.9239], ["O", 0.6633, 0.8399, 0.7321], ["O", 0.7009, 0.0117, 0.634], ["O", 0.3751, 0.1646, 0.6869], ["Ti", 0.6334, 0.6094, 0.9246], ["Ti", 0.9691, 0.2161, 0.856], ["O", 0.7009, 0.2819, 0.4801], ["O", 0.4838, 0.9566, 0.7592], ["O", 0.679, 0.8138, 0.4941], ["O", 0.8035, 0.4349, 0.5457], ["N", 0.8752, 0.3652, 0.8674], ["O", 0.9523, 0.8127, 0.6018], ["Ti", 0.7749, 0.1637, 0.6497], ["O", 0.1892, 0.6335, 0.7409], ["O", 0.2636, 0.9202, 0.9563], ["O", 0.031, 0.815, 0.7374], ["Ti", 0.8157, 0.8525, 0.6308], ["O", 0.8649, 0.1437, 0.815], ["O", 0.1406, 0.0248, 0.7462], ["O", 0.4393, 0.7053, 0.7581], ["Ti", 0.4867, 0.8365, 0.7231], ["Sc", 0.3398, 0.8146, 0.6346], ["O", 0.0002, 0.1027, 0.8959], ["Ti", 0.3998, 0.3066, 0.5853], ["O", 0.8858, 0.8752, 0.4622]]}, "structure_after_r2scan": {"lattice_angstrom": [[10.99, 0.0, 0.0], [0.0, 10.99, 0.0], [0.0, 0.0, 31.334]], "sites_fractional": [["Si", 0.9721, 0.985, 0.4407], ["Si", 0.2751, 0.2851, 0.4441], ["Si", 0.9903, 0.5086, 0.4279], ["Si", 0.1996, 0.7019, 0.4421], ["Si", 0.5024, 0.0025, 0.4374], ["Si", 0.7835, 0.2977, 0.434], ["Si", 0.4937, 0.4758, 0.4389], ["Si", 0.7796, 0.7673, 0.4521], ["Ge", 0.127, 0.3712, 0.3952], ["Si", 0.3734, 0.1344, 0.3992], ["Ge", 0.1191, 0.8697, 0.3997], ["Si", 0.3721, 0.6232, 0.4011], ["Ge", 0.6244, 0.3749, 0.39], ["Si", 0.8753, 0.1305, 0.3969], ["Ge", 0.6298, 0.866, 0.3973], ["Si", 0.8695, 0.6447, 0.3913], ["Si", 0.0015, 0.2466, 0.351], ["Ge", 0.2504, 0.0, 0.354], ["Si", 0.0009, 0.7554, 0.3492], ["Ge", 0.2541, 0.5021, 0.3512], ["Si", 0.4974, 0.2456, 0.35], ["Ge", 0.7493, 0.0018, 0.3517], ["Si", 0.4958, 0.7468, 0.3532], ["Ge", 0.7524, 0.5082, 0.3488], ["Si", 0.1236, 0.1264, 0.3069], ["Si", 0.3764, 0.3736, 0.3069], ["Si", 0.1236, 0.6264, 0.3069], ["Si", 0.3764, 0.8736, 0.3069], ["Si", 0.6236, 0.1264, 0.3069], ["Si", 0.8764, 0.3736, 0.3069], ["Si", 0.6236, 0.6264, 0.3069], ["Si", 0.8764, 0.8736, 0.3069], ["Si", 0.9986, 0.0014, 0.264], ["Si", 0.2514, 0.2486, 0.264], ["Si", 0.9986, 0.5014, 0.264], ["Si", 0.2514, 0.7486, 0.264], ["Si", 0.4986, 0.0014, 0.264], ["Si", 0.7514, 0.2486, 0.264], ["Si", 0.4986, 0.5014, 0.264], ["Si", 0.7514, 0.7486, 0.264], ["Ge", 0.1236, 0.3736, 0.2202], ["Si", 0.3764, 0.1264, 0.2202], ["Ge", 0.1236, 0.8736, 0.2202], ["Si", 0.3764, 0.6264, 0.2202], ["Ge", 0.6236, 0.3736, 0.2202], ["Si", 0.8764, 0.1264, 0.2202], ["Ge", 0.6236, 0.8736, 0.2202], ["Si", 0.8764, 0.6264, 0.2202], ["Si", 0.9986, 0.2486, 0.1754], ["Ge", 0.2514, 0.0014, 0.1754], ["Si", 0.9986, 0.7486, 0.1754], ["Ge", 0.2514, 0.5014, 0.1754], ["Si", 0.4986, 0.2486, 0.1754], ["Ge", 0.7514, 0.0014, 0.1754], ["Si", 0.4986, 0.7486, 0.1754], ["Ge", 0.7514, 0.5014, 0.1754], ["Si", 0.1236, 0.1264, 0.1315], ["Si", 0.3764, 0.3736, 0.1315], ["Si", 0.1236, 0.6264, 0.1315], ["Si", 0.3764, 0.8736, 0.1315], ["Si", 0.6236, 0.1264, 0.1315], ["Si", 0.8764, 0.3736, 0.1315], ["Si", 0.6236, 0.6264, 0.1315], ["Si", 0.8764, 0.8736, 0.1315], ["Si", 0.0009, 0.9993, 0.0899], ["Si", 0.2506, 0.2501, 0.0887], ["Si", 0.0039, 0.4962, 0.0879], ["Si", 0.2534, 0.7455, 0.0889], ["Si", 0.5009, 0.9998, 0.0868], ["Si", 0.7547, 0.244, 0.0879], ["Si", 0.5035, 0.4985, 0.0878], ["Si", 0.7437, 0.7536, 0.0886], ["Ge", 0.1245, 0.3656, 0.0408], ["Si", 0.3761, 0.1281, 0.0451], ["Ge", 0.121, 0.8663, 0.0473], ["Si", 0.3838, 0.6309, 0.0444], ["Ge", 0.6242, 0.3606, 0.0433], ["Si", 0.8878, 0.1264, 0.0443], ["Ge", 0.6152, 0.871, 0.0386], ["Si", 0.8766, 0.6285, 0.0499], ["Si", 0.029, 0.2139, 0.9957], ["Ge", 0.2319, 0.0101, 0.005], ["Si", 0.9722, 0.7666, 0.0051], ["Ge", 0.2774, 0.4869, 0.0019], ["Si", 0.4722, 0.2671, 0.999], ["Ge", 0.7774, 0.9834, 0.0017], ["Si", 0.5149, 0.7208, 0.9923], ["Ge", 0.7394, 0.5161, 0.0072], ["O", 0.3221, 0.8447, 0.7013], ["Ti", 0.807, 0.5085, 0.7577], ["O", 0.6387, 0.4806, 0.881], ["O", 0.1659, 0.2039, 0.6747], ["O", 0.0141, 0.9267, 0.8236], ["O", 0.2338, 0.6702, 0.6411], ["Ti", 0.5205, 0.5569, 0.7494], ["Sc", 0.6317, 0.3901, 0.6633], ["O", 0.621, 0.0229, 0.5538], ["Ti", 0.3065, 0.8745, 0.5216], ["N", 0.2396, 0.9815, 0.8715], ["O", 0.4357, 0.4065, 0.7319], ["O", 0.6647, 0.5786, 0.773], ["O", 0.7205, 0.2909, 0.618], ["O", 0.2307, 0.3171, 0.7452], ["O", 0.2522, 0.7217, 0.8771], ["O", 0.7159, 0.7256, 0.8976], ["O", 0.3246, 0.4515, 0.5716], ["O", 0.4782, 0.7722, 0.8512], ["O", 0.9947, 0.6058, 0.6823], ["O", 0.0341, 0.2784, 0.5597], ["O", 0.9442, 0.4351, 0.6213], ["O", 0.7396, 0.0503, 0.9503], ["Sc", 0.3533, 0.6683, 0.8185], ["O", 0.0191, 0.0669, 0.4818], ["O", 0.2709, 0.211, 0.5998], ["Ti", 0.1298, 0.9985, 0.9207], ["O", 0.1059, 0.146, 0.7982], ["Ti", 0.6155, 0.8367, 0.8728], ["Ti", 0.7567, 0.4941, 0.4911], ["O", 0.4325, 0.9104, 0.4732], ["O", 0.6397, 0.1298, 0.7789], ["O", 0.0679, 0.0439, 0.571], ["O", 0.6658, 0.2163, 0.8777], ["O", 0.4593, 0.8545, 0.5533], ["O", 0.232, 0.5137, 0.8111], ["O", 0.7004, 0.5328, 0.6261], ["Ti", 0.1152, 0.137, 0.5212], ["O", 0.7531, 0.3683, 0.7896], ["O", 0.3825, 0.3737, 0.9817], ["Ti", 0.714, 0.3602, 0.8528], ["Sc", 0.2243, 0.1637, 0.8451], ["N", 0.622, 0.6133, 0.987], ["Ti", 0.0968, 0.9099, 0.5982], ["O", 0.7958, 0.1851, 0.5479], ["O", 0.0943, 0.5977, 0.4524], ["O", 0.2443, 0.0221, 0.5172], ["Ti", 0.3299, 0.3273, 0.6923], ["O", 0.5935, 0.0622, 0.4758], ["Ti", 0.6516, 0.9719, 0.7771], ["O", 0.7934, 0.462, 0.7009], ["O", 0.8146, 0.6448, 0.4824], ["Ti", 0.3345, 0.3929, 0.79], ["O", 0.6684, 0.8021, 0.598], ["Ti", 0.5697, 0.9095, 0.5125], ["N", 0.8736, 0.4196, 0.4511], ["Ti", 0.8688, 0.3143, 0.5739], ["N", 0.1206, 0.1026, 0.9746], ["Ti", 0.9837, 0.0178, 0.7797], ["O", 0.238, 0.7575, 0.4884], ["Ti", 0.1969, 0.8525, 0.7407], ["O", 0.5234, 0.1943, 0.9572], ["O", 0.8248, 0.9821, 0.756], ["O", 0.9653, 0.296, 0.9596], ["Ti", 0.0202, 0.6675, 0.7662], ["O", 0.9725, 0.4982, 0.7767], ["O", 0.6888, 0.911, 0.8293], ["O", 0.5899, 0.5145, 0.4766], ["O", 0.9639, 0.189, 0.7326], ["N", 0.2222, 0.4408, 0.6626], ["Sc", 0.9267, 0.435, 0.9256], ["O", 0.78, 0.501, 0.9506], ["Ti", 0.3472, 0.5266, 0.6223], ["Ti", 0.5748, 0.9437, 0.6049], ["O", 0.4536, 0.5114, 0.8038], ["N", 0.4909, 0.7311, 0.9378], ["O", 0.8544, 0.6799, 0.752], ["Ti", 0.1555, 0.5888, 0.6822], ["O", 0.0496, 0.5483, 0.8966], ["O", 0.052, 0.6862, 0.8208], ["Ti", 0.8588, 0.5461, 0.6535], ["O", 0.4169, 0.0025, 0.6198], ["O", 0.7134, 0.2311, 0.6961], ["Ti", 0.6175, 0.1118, 0.9196], ["O", 0.4541, 0.6548, 0.6152], ["Ti", 0.6487, 0.1787, 0.5213], ["O", 0.2465, 0.825, 0.7955], ["Ti", 0.1466, 0.8487, 0.8491], ["O", 0.2084, 0.2451, 0.4883], ["Ti", 0.2921, 0.0965, 0.644], ["O", 0.8805, 0.9355, 0.676], ["O", 0.5356, 0.9723, 0.9004], ["O", 0.23, 0.8332, 0.5748], ["Ti", 0.1228, 0.1832, 0.7337], ["O", 0.5609, 0.5821, 0.6904], ["O", 0.3575, 0.2678, 0.8239], ["Sc", 0.0884, 0.3007, 0.6231], ["O", 0.8838, 0.8688, 0.9838], ["Sc", 0.7852, 0.2077, 0.7577], ["O", 0.074, 0.8449, 0.9059], ["O", 0.0365, 0.684, 0.9688], ["O", 0.1155, 0.3202, 0.8488], ["Sc", 0.0631, 0.4909, 0.8355], ["N", 0.7834, 0.7227, 0.6656], ["O", 0.3865, 0.3803, 0.4558], ["O", 0.5256, 0.8335, 0.6606], ["Ti", 0.8345, 0.8311, 0.7193], ["O", 0.1902, 0.9563, 0.6451], ["N", 0.449, 0.3824, 0.6369], ["Ti", 0.6154, 0.6745, 0.6423], ["O", 0.9351, 0.1991, 0.6325], ["O", 0.5267, 0.2593, 0.5487], ["O", 0.2431, 0.5647, 0.9525], ["Sc", 0.3774, 0.8551, 0.907], ["Ti", 0.1404, 0.6607, 0.9239], ["O", 0.6651, 0.8414, 0.7316], ["O", 0.7064, 0.0161, 0.6312], ["O", 0.3882, 0.1704, 0.6838], ["Ti", 0.6313, 0.607, 0.9249], ["Ti", 0.9758, 0.2233, 0.8505], ["O", 0.7024, 0.2821, 0.4785], ["O", 0.4845, 0.9532, 0.7593], ["O", 0.6753, 0.8116, 0.4892], ["O", 0.8065, 0.4382, 0.5436], ["N", 0.8807, 0.3644, 0.8663], ["O", 0.9552, 0.8196, 0.6006], ["Ti", 0.7828, 0.1654, 0.6485], ["O", 0.1759, 0.6636, 0.7354], ["O", 0.2742, 0.9303, 0.9549], ["O", 0.0162, 0.835, 0.7434], ["Ti", 0.8178, 0.8543, 0.6293], ["O", 0.8837, 0.141, 0.8107], ["O", 0.1465, 0.015, 0.7385], ["O", 0.4413, 0.7024, 0.7574], ["Ti", 0.4904, 0.8346, 0.7225], ["Sc", 0.3452, 0.8185, 0.6325], ["O", 0.0497, 0.1204, 0.8885], ["Ti", 0.4033, 0.3107, 0.5837], ["O", 0.8813, 0.8777, 0.4578]]}, "definitions": "The barrier for holes is the channel's valence edge less the insulator's, and that for electrons is the insulator's conduction edge less the channel's. By our own rule, the glass's valence edge passes over one filled level for every 20 anions, which in oxides usually puts it 0.2 to 0.7 eV under the highest, and with nitrogen can put it further. Its conduction edge passes over up to as many empty levels that are spread over fewer than ten atoms.", "notes_on_the_results": {"why_null": "Most of this design's stacks have no gap, so charge can cross their interfaces and pin the line-up. The mean barriers are left null, as are those of each stack with no gap."}, "run_times": ["r²SCAN and HSE06 on the channel's crystal in our DFT code (8 atoms): 120 s on 16 vCPUs (Intel Xeon).", "melt, quench and vibrations of the glass with PET-MAD, 6 runs (112 atoms): 1,209 to 1,561 s each on 4 vCPUs (Intel Xeon).", "r²SCAN relaxation of the glass in our DFT code, 6 runs (112 atoms): 250 to 831 s each on 16 vCPUs (AMD EPYC, Intel Xeon).", "levels of the glass in our DFT code, once with HSE06 and twice with dielectric-dependent PBE0, 6 runs (112 atoms): 545 to 1,407 s each on 16 vCPUs (AMD EPYC, Intel Xeon).", "melt and quench of the insulator on the channel with PET-MAD, 10 runs (227 atoms): 478 to 1,334 s each on 16 vCPUs (AMD EPYC, Intel Xeon).", "r²SCAN relaxation of the stack in our DFT code, 10 runs (227 atoms): 184 to 626 s each on 16 vCPUs (AMD EPYC, Intel Xeon)."]}